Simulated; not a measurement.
{"series": "interstitial H in a stack of SiO₂ on GaN(1-100), by its depth at interface 2, GaN(1-100) under SiO₂", "what_changes": "its depth, and with it the local bonds and strain, and the potential of any built-in field, which in a glass is an accident of this small cell", "about": "These values are gathered from the members' own records, and the series may have further members that aren't given here. A pair of members is compared in the methods that have both. The methods disagree on it if two put it in opposite orders, each by more than any stated margin, and it's otherwise too close to tell if one is within that margin. Signs are counted likewise. A percentage is null where the mean size is within the margin. Agreement between methods doesn't show that they're right.", "quantities": [{"quantity": "the formation energy of charge +1, in eV, with atoms exchanged with their elements and the Fermi level at the valence edge of GaN"}, {"quantity": "the level +1/0, in eV over the valence edge of GaN", "methods_and_checks": ["Plane-wave PAW DFT, with waves that fade out about a cutoff of 510 eV and end at 561, the one k-point (¼, ¼, ¼) and 0.01 eV of Gaussian smearing. The meta-GGA r²SCAN and the screened hybrid HSE06 each relaxed all the atoms, at a fixed lattice. Each cell is a periodic stack of 200 to 350 atoms or so, and a charge's images are corrected for in a model of layered dielectrics. Each charge has the lowest form that a search found near that site with the charge kept at the defect. Where a level lies outside the stack's gap, one of its charges is only metastable, and may lie several eV over a form that gives its carrier to the bands. A layer's band edges are calculated apart, in the same functional on a k-mesh, and lined up by the potential at its inner atoms. They are the bulk material's, and lack a thin layer's confinement, though a monolayer's are those of the lone sheet. A crystal's have r²SCAN's shift from spin–orbit coupling, which nothing else has, and a glass's lie in the tails of its bands. Against 10 measured levels of dangling bonds at Si and SiC under SiO₂, HSE06 was 0.58 eV off on average (28% of the gap). That failed our check, as it did no better between like cases than predicting no change. On Si its +1/0 levels were on average 0.31 eV too low (28%), and its 0/−1 levels 0.13 eV too high (12%). On SiC those of a C adatom over a second-layer C, which may not be the measured centre, were 2.01 eV too high (62%). On the hollow site, which was tried afterwards, its +1/0 level was 0.43 eV too low (13%), and its 0/−1 level 0.92 eV too high (28%). Against 46 measured levels of main-group defects in bulk crystals, placed in the middle of such stacks' channels, HSE06 gave a value for 43, and was 0.13 eV off on average (7% of the gap). That missed our marks, but beat predicting no change between like cases. Against 24 measured levels of transition metals placed likewise, HSE06 was 0.18 eV off on average (13% of the gap). That passed our check. Against 9 measured levels in insulators, which are less surely assigned, HSE06 gave a value for 7, and was 0.54 eV off on average (8% of the insulator's calculated gap), mostly too low. That missed our marks, but beat predicting no change between like cases. Against 36 measured valence offsets at insulators, HSE06 was 0.73 eV off on average (36% of their size), mostly too low. That missed our marks, but beat predicting no change between like cases. HSE06's isotropic hyperfine couplings were a median of 22% from 9 measured ones. That missed our marks, but beat predicting no change between like cases."], "members": [{"member": "in charge +1, 2.0 Å into the amorphous SiO₂ from interface 1, GaN(1-100) under SiO₂; in charge 0, 4.6 Å into the amorphous SiO₂ from interface 1, GaN(1-100) under SiO₂ (started beside O264)", "note": "In HSE06 these two charges are never the lowest together. Its own record counts from the other face of GaN, whose edge differs by -0.00 eV in HSE06.", "HSE06": 4.48, "HISS": 4.88, "TASK": 3.64, "r²SCAN": 3.81}, {"member": "in charge +1, 1.5 Å into the amorphous SiO₂ from interface 2, GaN(1-100) under SiO₂; in charge 0, 3.5 Å into the amorphous SiO₂ from interface 2, GaN(1-100) under SiO₂ (started beside O230)", "note": "In HSE06 these two charges are never the lowest together.", "HSE06": 4.6, "HISS": 5.0, "TASK": 4.12, "r²SCAN": 3.89}, {"member": "in charge +1, 1.2 Å into the amorphous SiO₂ from interface 2, GaN(1-100) under SiO₂; in charge 0, 2.9 Å into the amorphous SiO₂ from interface 2, GaN(1-100) under SiO₂ (started beside N4)", "note": "In HSE06 these two charges are never the lowest together. In charge 0 the atoms ended in different forms in HSE06 and r²SCAN, so part of their difference is one of structure.", "HSE06": 4.93, "HISS": 5.32, "TASK": 4.16, "r²SCAN": 4.3}, {"member": "in charge +1, 1.3 Å into the GaN from interface 2, GaN(1-100) under SiO₂; in charge 0, 1.3 Å into the GaN from interface 2, GaN(1-100) under SiO₂ (started beside N24)", "note": "In HSE06 these two charges are never the lowest together. In HSE06's charge 0 the H is no atom or hydride, but still a proton on an anion, and each electron beyond charge +1 lies on the stack's own atoms beside it.", "HSE06": 3.11, "HISS": 3.59, "TASK": 2.66, "r²SCAN": 2.45}, {"member": "in charge +1, 6.1 Å into the GaN from interface 2, GaN(1-100) under SiO₂; in charge 0, 5.3 Å into the GaN from interface 1, GaN(1-100) under SiO₂ (started beside N71)", "note": "In HSE06 these two charges are never the lowest together.", "HSE06": 3.64, "HISS": 4.18, "TASK": 3.34, "r²SCAN": 2.94}], "agreement": {"margin": 0.05, "HISS against HSE06": {"on_each_member's_sign": {"agree": 5, "disagree": 0}, "on_each_pair's_order": {"agree": 10, "disagree": 0}, "mean_difference": 0.442, "mean_absolute_difference_as_percent_of_the_mean_size": 10.6, "mean_absolute_difference_in_changes_between_members_as_percent_of_their_mean_size": 8.3}, "TASK against HSE06": {"on_each_member's_sign": {"agree": 5, "disagree": 0}, "on_each_pair's_order": {"agree": 9, "disagree": 0, "too_close_to_tell": 1}, "mean_difference": -0.568, "mean_absolute_difference_as_percent_of_the_mean_size": 13.7, "mean_absolute_difference_in_changes_between_members_as_percent_of_their_mean_size": 30.4}, "r²SCAN against HSE06": {"on_each_member's_sign": {"agree": 5, "disagree": 0}, "on_each_pair's_order": {"agree": 10, "disagree": 0}, "mean_difference": -0.674, "mean_absolute_difference_as_percent_of_the_mean_size": 16.2, "mean_absolute_difference_in_changes_between_members_as_percent_of_their_mean_size": 4.3}}}, {"quantity": "the formation energy of charge 0, in eV, with atoms exchanged with their elements"}, {"quantity": "the level +1/−1, in eV over the valence edge of GaN", "methods_and_checks": ["Plane-wave PAW DFT, with waves that fade out about a cutoff of 510 eV and end at 561, the one k-point (¼, ¼, ¼) and 0.01 eV of Gaussian smearing. The meta-GGA r²SCAN and the screened hybrid HSE06 each relaxed all the atoms, at a fixed lattice. Each cell is a periodic stack of 200 to 350 atoms or so, and a charge's images are corrected for in a model of layered dielectrics. Each charge has the lowest form that a search found near that site with the charge kept at the defect. Where a level lies outside the stack's gap, one of its charges is only metastable, and may lie several eV over a form that gives its carrier to the bands. A layer's band edges are calculated apart, in the same functional on a k-mesh, and lined up by the potential at its inner atoms. They are the bulk material's, and lack a thin layer's confinement, though a monolayer's are those of the lone sheet. A crystal's have r²SCAN's shift from spin–orbit coupling, which nothing else has, and a glass's lie in the tails of its bands. Against 10 measured levels of dangling bonds at Si and SiC under SiO₂, HSE06 was 0.58 eV off on average (28% of the gap). That failed our check, as it did no better between like cases than predicting no change. On Si its +1/0 levels were on average 0.31 eV too low (28%), and its 0/−1 levels 0.13 eV too high (12%). On SiC those of a C adatom over a second-layer C, which may not be the measured centre, were 2.01 eV too high (62%). On the hollow site, which was tried afterwards, its +1/0 level was 0.43 eV too low (13%), and its 0/−1 level 0.92 eV too high (28%). Against 46 measured levels of main-group defects in bulk crystals, placed in the middle of such stacks' channels, HSE06 gave a value for 43, and was 0.13 eV off on average (7% of the gap). That missed our marks, but beat predicting no change between like cases. Against 24 measured levels of transition metals placed likewise, HSE06 was 0.18 eV off on average (13% of the gap). That passed our check. Against 9 measured levels in insulators, which are less surely assigned, HSE06 gave a value for 7, and was 0.54 eV off on average (8% of the insulator's calculated gap), mostly too low. That missed our marks, but beat predicting no change between like cases. Against 36 measured valence offsets at insulators, HSE06 was 0.73 eV off on average (36% of their size), mostly too low. That missed our marks, but beat predicting no change between like cases. HSE06's isotropic hyperfine couplings were a median of 22% from 9 measured ones. That missed our marks, but beat predicting no change between like cases."], "members": [{"member": "in charge +1, 2.0 Å into the amorphous SiO₂ from interface 1, GaN(1-100) under SiO₂; in charge −1, 3.3 Å into the amorphous SiO₂ from interface 2, GaN(1-100) under SiO₂ (started beside O264)", "note": "Its own record counts from the other face of GaN, whose edge differs by -0.00 eV in HSE06."}, {"member": "in charge +1, 1.9 Å into the amorphous SiO₂ from interface 2, GaN(1-100) under SiO₂; in charge −1, 3.4 Å into the amorphous SiO₂ from interface 2, GaN(1-100) under SiO₂ (started beside O238)", "HSE06": 3.12, "HISS": 3.52, "TASK": 2.35, "r²SCAN": 2.46}, {"member": "in charge +1, 1.5 Å into the amorphous SiO₂ from interface 2, GaN(1-100) under SiO₂; in charge −1, 3.4 Å into the amorphous SiO₂ from interface 2, GaN(1-100) under SiO₂ (started beside O230)", "HSE06": 3.0, "HISS": 3.42, "TASK": 2.26, "r²SCAN": 2.35}, {"member": "in charge +1, 0.9 Å into the amorphous SiO₂ from interface 2, GaN(1-100) under SiO₂; in charge −1, 3.4 Å into the amorphous SiO₂ from interface 2, GaN(1-100) under SiO₂ (started beside O206)", "HSE06": 3.12, "HISS": 3.52, "TASK": 2.3, "r²SCAN": 2.46}, {"member": "in charge +1, 1.2 Å into the amorphous SiO₂ from interface 2, GaN(1-100) under SiO₂; in charge −1, 0.6 Å into the amorphous SiO₂ from interface 2, GaN(1-100) under SiO₂ (started beside N4)", "note": "In charge 0 the atoms ended in different forms in HSE06 and r²SCAN, so part of their difference is one of structure.", "r²SCAN": 3.0}, {"member": "in charge +1, 1.3 Å into the GaN from interface 2, GaN(1-100) under SiO₂; in charge −1, 2.5 Å into the GaN from interface 2, GaN(1-100) under SiO₂ (started beside N24)", "note": "In HSE06's charge 0 the H is no atom or hydride, but still a proton on an anion, and each electron beyond charge +1 lies on the stack's own atoms beside it.", "HSE06": 3.03, "HISS": 3.51, "TASK": 2.54, "r²SCAN": 2.42}, {"member": "in charge +1, 6.1 Å into the GaN from interface 2, GaN(1-100) under SiO₂; in charge −1, 5.3 Å into the GaN from interface 1, GaN(1-100) under SiO₂ (started beside N71)", "HSE06": 2.78, "HISS": 3.25, "r²SCAN": 2.16}]}, {"quantity": "the level 0/−1, in eV over the valence edge of GaN", "methods_and_checks": ["Plane-wave PAW DFT, with waves that fade out about a cutoff of 510 eV and end at 561, the one k-point (¼, ¼, ¼) and 0.01 eV of Gaussian smearing. The meta-GGA r²SCAN and the screened hybrid HSE06 each relaxed all the atoms, at a fixed lattice. Each cell is a periodic stack of 200 to 350 atoms or so, and a charge's images are corrected for in a model of layered dielectrics. Each charge has the lowest form that a search found near that site with the charge kept at the defect. Where a level lies outside the stack's gap, one of its charges is only metastable, and may lie several eV over a form that gives its carrier to the bands. A layer's band edges are calculated apart, in the same functional on a k-mesh, and lined up by the potential at its inner atoms. They are the bulk material's, and lack a thin layer's confinement, though a monolayer's are those of the lone sheet. A crystal's have r²SCAN's shift from spin–orbit coupling, which nothing else has, and a glass's lie in the tails of its bands. Against 10 measured levels of dangling bonds at Si and SiC under SiO₂, HSE06 was 0.58 eV off on average (28% of the gap). That failed our check, as it did no better between like cases than predicting no change. On Si its +1/0 levels were on average 0.31 eV too low (28%), and its 0/−1 levels 0.13 eV too high (12%). On SiC those of a C adatom over a second-layer C, which may not be the measured centre, were 2.01 eV too high (62%). On the hollow site, which was tried afterwards, its +1/0 level was 0.43 eV too low (13%), and its 0/−1 level 0.92 eV too high (28%). Against 46 measured levels of main-group defects in bulk crystals, placed in the middle of such stacks' channels, HSE06 gave a value for 43, and was 0.13 eV off on average (7% of the gap). That missed our marks, but beat predicting no change between like cases. Against 24 measured levels of transition metals placed likewise, HSE06 was 0.18 eV off on average (13% of the gap). That passed our check. Against 9 measured levels in insulators, which are less surely assigned, HSE06 gave a value for 7, and was 0.54 eV off on average (8% of the insulator's calculated gap), mostly too low. That missed our marks, but beat predicting no change between like cases. Against 36 measured valence offsets at insulators, HSE06 was 0.73 eV off on average (36% of their size), mostly too low. That missed our marks, but beat predicting no change between like cases. HSE06's isotropic hyperfine couplings were a median of 22% from 9 measured ones. That missed our marks, but beat predicting no change between like cases."], "members": [{"member": "in charge 0, 4.6 Å into the amorphous SiO₂ from interface 1, GaN(1-100) under SiO₂; in charge −1, 3.3 Å into the amorphous SiO₂ from interface 2, GaN(1-100) under SiO₂ (started beside O264)", "note": "In HSE06 these two charges are never the lowest together. Its own record counts from the other face of GaN, whose edge differs by -0.00 eV in HSE06."}, {"member": "in charge 0, 3.5 Å into the amorphous SiO₂ from interface 2, GaN(1-100) under SiO₂; in charge −1, 3.4 Å into the amorphous SiO₂ from interface 2, GaN(1-100) under SiO₂ (started beside O230)", "note": "In HSE06 these two charges are never the lowest together.", "HSE06": 1.4, "HISS": 1.85, "TASK": 0.39, "r²SCAN": 0.81}, {"member": "in charge 0, 2.9 Å into the amorphous SiO₂ from interface 2, GaN(1-100) under SiO₂; in charge −1, 0.6 Å into the amorphous SiO₂ from interface 2, GaN(1-100) under SiO₂ (started beside N4)", "note": "In HSE06 these two charges are never the lowest together. In charge 0 the atoms ended in different forms in HSE06 and r²SCAN, so part of their difference is one of structure."}, {"member": "in charge 0, 1.3 Å into the GaN from interface 2, GaN(1-100) under SiO₂; in charge −1, 2.5 Å into the GaN from interface 2, GaN(1-100) under SiO₂ (started beside N24)", "note": "In HSE06 these two charges are never the lowest together. In HSE06's charge 0 the H is no atom or hydride, but still a proton on an anion, and each electron beyond charge +1 lies on the stack's own atoms beside it.", "HSE06": 2.94, "HISS": 3.43, "TASK": 2.41, "r²SCAN": 2.38}, {"member": "in charge 0, 5.3 Å into the GaN from interface 1, GaN(1-100) under SiO₂; in charge −1, 5.3 Å into the GaN from interface 1, GaN(1-100) under SiO₂ (started beside N71)", "note": "In HSE06 these two charges are never the lowest together.", "HSE06": 1.92, "HISS": 2.33, "TASK": 1.34, "r²SCAN": 1.39}]}, {"quantity": "the formation energy of charge −1, in eV, with atoms exchanged with their elements and the Fermi level at the valence edge of GaN"}]}